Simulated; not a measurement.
{"formula": "BaAg2ZnSn", "space_group": "Imm2", "property": "relaxed structure and formation energy", "method": {"name": "r²SCAN", "program": "dft", "known_error": "On alloys and other crystals with few anions or none in our tests, it missed measured formation enthalpies by 0.05 eV per atom and volumes by 1.5% on average. Its competing phases and elements may have used any of our builds. Put on one zero, their energies agreed within 0.13 meV per atom in nine of ten, but about one magnetic run in fifty ended in another state."}, "notes": ["A learned potential took the relaxation's first steps, and DFT finished it. No distortion of lower symmetry was looked for, except any that an order of spins or orbitals brings, so the crystal may be unstable against one.", "The values with spin–orbit coupling rest on a further run, with no atom moved. All the others leave it out.", "The hull is built from a list of measured and predicted phases of these elements, in the same method. Most of those were relaxed by a learned potential and then loosely by DFT, which in a few left the potential's cell as it was.", "In our tests the cohesive energies of 22 transition metals missed by 0.4 eV per atom on average, and a compound carries its elements' errors in proportion.", "The states at the Fermi level are averaged over about 0.1 eV.", "A label such as Ag1 counts that element's sites, in the structure's order.", "The formation energy is relative to bcc Ba, fcc Ag, hcp Zn and grey Sn.", "Our list of phases has no other structure of this formula, so none was compared.", "r²SCAN puts grey tin, the reference for Sn, about 0.1 eV per atom too far below white tin, the metal (against the real difference in Mehl et al., arXiv:2010.07168). So a metal's formation energy can be about 0.1 eV too high for each Sn atom, as our fit to measured intermetallics also finds, with a wide scatter. That changes its energy above the hull only where elemental Sn is a competing phase."], "structure": {"cell": {"a": 4.649, "b": 4.712, "c": 11.361}, "sites": [["Ba", "2a", 0, 0, 0], ["Ag", "2a", 0, 0, 0.3885], ["Ag", "2b", 0, 0.5, 0.7411], ["Zn", "2a", 0, 0, 0.6214], ["Sn", "2b", 0, 0.5, 0.2493]], "relaxed_in": "r²SCAN", "before_relaxation": {"source": "a calculated one from the Alexandria database", "space_group": "Imm2", "cell": {"a": 4.719, "b": 4.725, "c": 11.48}, "sites": [["Ba", "2a", 0, 0, 0], ["Ag", "2a", 0, 0, 0.3869], ["Ag", "2b", 0, 0.5, 0.74], ["Zn", "2a", 0, 0, 0.6184], ["Sn", "2b", 0, 0.5, 0.2492]]}}, "values": {"formation_energy_eV_per_atom": -0.319, "energy_above_hull_meV_per_atom": 62, "cohesive_energy_eV_per_atom": 2.82, "band_gap_eV": 0.0, "states_at_fermi_level_per_eV_per_atom": 0.32, "unenhanced_sommerfeld_coefficient_mJ_per_K2_per_mol_of_atoms": 0.76, "density_g_per_cm3": 7.17, "volume_Å3_per_atom": 24.88, "magnetic_order": "none", "formation_energy_with_spin_orbit_eV_per_atom": -0.319, "band_gap_with_spin_orbit_eV": 0.0, "states_at_fermi_level_with_spin_orbit_per_eV_per_atom": 0.32, "dimensions_of_bonding": 3, "is_polar": true, "nearest_neighbours_Å": {"Ag–Zn": 2.64, "Zn–Sn": 2.74, "Ba–Ag": 3.54}, "neighbours": {"Ba": "8 Ag (4 at 3.54, 2 at 3.59 and 2 at 3.77 Å), 4 Zn at 3.59 Å and 4 Sn at 3.68 Å", "Ag1": "1 Zn at 2.64 Å, 2 Sn at 2.84 Å, 2 Ag at 2.87 Å and 4 Ba at 3.54 Å", "Ag2": "2 Zn at 2.72 Å, 2 Ag at 2.87 Å, 4 Sn at 3.31 Å and 4 Ba (2 at 3.59 and 2 at 3.77 Å) [distorted cuboctahedron]", "Zn": "3 Ag (1 at 2.64 and 2 at 2.72 Å), 2 Sn at 2.74 Å and 4 Ba at 3.59 Å", "Sn": "2 Zn at 2.74 Å, 6 Ag (2 at 2.84 and 4 at 3.31 Å) and 4 Ba at 3.68 Å [distorted cuboctahedron]"}, "lowest_mixture_of_other_formulas": [{"formula": "BaZnSn", "space_group": "P6_3/mmc", "share_of_atoms": 0.6, "formation_energy_eV_per_atom": -0.636, "structure_is_from": "the Materials Project"}, {"formula": "Ag", "share_of_atoms": 0.4}], "energy_above_that_mixture_meV_per_atom": 62}, "notes_on_the_results": {"notes": ["No lower state came from starting with parallel spins."]}, "run_times": {"relaxation_and_ground_state": ["The learned potential PET-MAD, first guess at the structure, which DFT may not use (5 atoms): 16 s on 4 vCPUs (AMD EPYC).", "r²SCAN single point, 5 runs (5 atoms): from 12 s (256 k-points, light settings) to 25 s (864 k-points) on 4 vCPUs, summing to 87 s.", "r²SCAN relaxation (5 atoms, 288 k-points, 6 steps): 35 s on 4 vCPUs (Intel Xeon).", "r²SCAN relaxation (5 atoms, 864 k-points, 5 steps): 10 s on 16 vCPUs (AMD EPYC).", "r²SCAN single point with band energies (5 atoms, 432 k-points, bands at 258 k-points): 45 s on 4 vCPUs (Intel Xeon).", "r²SCAN single point with density of states (5 atoms, 147 k-points, 1,176-point k-mesh for the density of states): 25 s on 4 vCPUs (Intel Xeon).", "r²SCAN+SOC single point with density of states (5 atoms, 147 k-points, 1,176-point k-mesh for the density of states): 14 s on 16 vCPUs (AMD EPYC).", "Together these used 20 vCPU-minutes."]}}